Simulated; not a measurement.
{"formula": "CaCuScTe2Se", "space_group": "Cmcm", "property": "band gap", "method": {"name": "HSE06, without phonons or spin–orbit coupling, but for the values that name the coupling", "program": "dft", "known_error": "In our tests on 80 compounds of Cu or Ag, HSE06 missed the measured gap by 0.35 eV on average, and was usually too narrow."}, "notes": ["The change that spin–orbit coupling makes to the gap is from HSE06 made self-consistent with it.", "Coordinates of k are in the reciprocal axes of the conventional cell."], "structure": {"cell": {"a": 4.108, "b": 13.896, "c": 10.37}, "sites": [["Ca", "4c", 0, 0.2659, 0.25], ["Cu", "4c", 0, 0.5212, 0.25], ["Sc", "4a", 0, 0, 0], ["Te", "8f", 0, 0.357, 0.5606], ["Se", "4c", 0, 0.9244, 0.25]], "relaxed_in": "r²SCAN", "starting_structure": "a calculated one from the Open Quantum Materials Database"}, "values": {"band_gap_eV": 1.04, "gap_type": "indirect", "valence_top_at": "Γ", "conduction_bottom_at": "zone-boundary point k = (0, 1, 0)", "least_direct_gap_eV": 1.35, "least_direct_gap_at": "zone-boundary point k = (0, 1, 0)", "band_gap_with_spin_orbit_eV": 0.84, "least_direct_gap_with_spin_orbit_eV": 1.2}, "ground_state": {"method": "r²SCAN", "program": "dft", "energy_above_hull_meV_per_atom": 53, "band_gap_eV": 0.58, "band_gap_with_spin_orbit_eV": 0.42, "magnetic_order": "none"}, "run_times": {"this_property": ["HSE06 single point with band energies (12 atoms, 81 k-points, bands at 3 k-points): 59 s on 16 vCPUs (AMD EPYC).", "HSE06 single point (12 atoms, 81 k-points): 2.3 min on 16 vCPUs (AMD EPYC).", "HSE06 single point (12 atoms, 12 k-points): 11 s on 16 vCPUs (AMD EPYC).", "HSE06+SOC single point (12 atoms, 12 k-points): 75 s on 16 vCPUs (AMD EPYC).", "Together these used 75 vCPU-minutes."]}}